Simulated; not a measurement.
{"formula": "V2Ru5AlB2", "space_group": "P4/mbm", "property": "a calculation that gave no result", "of": {"calculation": "magnetocrystalline anisotropy", "settings": {"functional": "r2SCAN", "self-consistent": false}}, "method": {"name": "magnetocrystalline anisotropy, for the crystal as relaxed in r²SCAN", "program": "dft"}, "notes": ["The remaining notes are on the crystal's structure and ground state.", "r²SCAN can give a metal moments that are too large, or that the real one lacks, and can choose the wrong order."], "caution": "The crystal's structure or ground state is in some doubt; see the notes after the results.", "structure": {"cell": {"a": 9.094, "c": 2.912}, "sites": [["V", "4g", 0.1764, 0.6764, 0], ["Ru", "2c", 0, 0.5, 0.5], ["Ru", "8j", 0.0726, 0.2127, 0.5], ["Al", "2a", 0, 0, 0], ["B", "4g", 0.374, 0.874, 0]], "relaxed_in": "r²SCAN", "starting_structure": "a calculated one from the Alexandria database"}, "ground_state": {"method": "r²SCAN", "program": "dft", "energy_above_hull_meV_per_atom": 75, "magnetic_order": "antiferromagnetic", "kind_of_order_is_decided_in_this_method": false}, "notes_on_the_results": {"notes": ["The anisotropy is not settled, since the spins' response to spin–orbit coupling comes out unstable. An unstable response may be the method's fault, or the calculated collinear order may be no minimum.", "The remaining notes are on the crystal's structure and ground state.", "The magnetic order is undecided, since the lowest states are too close to rank with confidence."]}, "run_times": {"this_calculation": ["r²SCAN single point with force-theorem magnetic anisotropy, stopped by an error, 3 runs (20 atoms, 162 k-points, spin-polarised): 1.7 to 7.1 min each on 16 vCPUs, summing to 11 min."]}}